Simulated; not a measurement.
{"formula": "Ba6AuZn2", "space_group": "C2/m", "property": "a calculation that gave no result", "of": {"calculation": "the analysis of the Fermi level", "settings": {"has_empty_d": true}}, "method": {"name": "the analysis of the Fermi level, for the crystal as relaxed in r²SCAN", "program": "dft"}, "caution": "The crystal's structure or ground state is in some doubt; see the notes after the results.", "structure": {"cell": {"a": 16.356, "b": 11.66, "c": 33.47, "beta": 90.78}, "sites": [["Ba", "4i", 0.0502, 0, 0.3889], ["Ba", "4i", 0.0514, 0, 0.891], ["Ba", "4i", 0.2294, 0, 0.477], ["Ba", "4i", 0.2293, 0, 0.7867], ["Ba", "4i", 0.2307, 0, 0.9794], ["Ba", "4i", 0.2331, 0, 0.2848], ["Ba", "4i", 0.438, 0, 0.3773], ["Ba", "4i", 0.4448, 0, 0.8826], ["Ba", "8j", 0.086, 0.2975, 0.2962], ["Ba", "8j", 0.0875, 0.2316, 0.5411], ["Ba", "8j", 0.0889, 0.233, 0.0401], ["Ba", "8j", 0.0886, 0.3011, 0.7928], ["Ba", "8j", 0.1495, 0.1745, 0.1694], ["Ba", "8j", 0.1515, 0.178, 0.6716], ["Ba", "8j", 0.1667, 0.3317, 0.9155], ["Ba", "8j", 0.1676, 0.3337, 0.4172], ["Au", "2a", 0, 0, 0], ["Au", "2c", 0, 0, 0.5], ["Au", "4i", 0.1644, 0, 0.088], ["Au", "4i", 0.1641, 0, 0.5901], ["Au", "4i", 0.4368, 0, 0.2806], ["Zn", "4i", 0.0016, 0, 0.7154], ["Zn", "4i", 0.005, 0, 0.7868], ["Zn", "4i", 0.4418, 0, 0.5207], ["Zn", "4i", 0.4446, 0, 0.0227], ["Zn", "8j", 0.2431, 0.3926, 0.1186], ["Zn", "8j", 0.2496, 0.1098, 0.3795]], "relaxed_in": "r²SCAN", "starting_structure": "a calculated one from the Alexandria database"}, "ground_state": {"method": "r²SCAN", "program": "dft", "energy_above_hull_meV_per_atom": 54, "magnetic_order": "ferrimagnetic", "kind_of_order_is_decided_in_this_method": false}, "notes_on_the_results": {"notes": ["The DFT code has no result, since this run didn't finish.", "The remaining notes are on the crystal's structure and ground state.", "The crystal's relaxation began in space group Immm with 18 atoms in the primitive cell, and didn't keep that symmetry.", "The magnetic order is undecided, since a rougher run with opposed spins, which are slight within the atomic spheres, ended near or below parallel spins and wasn't followed up. DFT often gives a metal weak moments that the real one lacks, so this one's may not be real."]}, "run_times": {"this_calculation": ["r²SCAN single point with density of states, with its SCF unconverged, 2 runs (72 atoms, 48 k-points, 147-point k-mesh for the density of states, spin-polarised): 2.1 to 4.7 h each on 32 vCPUs (Intel Xeon).", "r²SCAN single point with density of states, out of memory (72 atoms, 48 k-points, 147-point k-mesh for the density of states, spin-polarised): 6 s on 32 vCPUs (Intel Xeon).", "Together these used 219 vCPU-hours."]}}